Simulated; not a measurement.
{"fragment": "CH2CH2OH", "formula": "C2H5O", "covered_by": "(Cp)*, 4 in the cell, or 2.3 a nm²", "abbreviations": {"Cp": "cyclopentadienyl, C5H5"}, "face": "Mo(110)", "about": "Part of a network of reactions for the thermal atomic layer deposition of Mo on itself. The slab was cut from the crystal at rev-vdW-DF2's lattice (a = 3.149 Å), and is 6.7 Å thick, with its lowest 50% of atoms held. In rev-vdW-DF2's tests of this slab with Cl, CO and an adatom, a finer k-mesh than the energies' moved an energy of adsorption by up to 0.03 eV (1.5%), a wider cell (where the site was the same) by 0.02 eV (0.8%), and more held layers by 0.02 eV (0.9%), where the percentages are of those energies' mean size. ", "method": "Plane-wave PAW DFT in our DFT code. rev-vdW-DF2 made the structures and vibrations, from starts that learned potentials proposed, and r²SCAN+rVV10, optB88-vdW and RPBE are single points on those structures. optB88-vdW is close kin to rev-vdW-DF2, so their agreement shows little. RPBE has no dispersion, so it binds large fragments too weakly, to the slab and to each other. A star marks what is adsorbed. Energies are electronic, with no zero-point energy unless they say so. PET-MAD ran with D3 dispersion. The slab is Mo100, with its lowest 50 atoms held, in a cell of 1.75 nm² by 22.5 Å, with a dipole correction. Its k-mesh is 2×2 shifted for structures and 3×3 for energies, which are extrapolated from a Gaussian smearing of 0.2 eV. Each energy had a search for lower electronic states. rev-vdW-DF2's also tested for a magnet, and the other methods have spin only where it found one. In a bond or a structure the slab's atoms are marked (s) and the layer's (l), and z is from the slab's highest atom under the layer alone. Atoms count as bonded within 1.22 times the sum of their covalent radii plus 0.1 Å, and hollows of different stacking aren't told apart. Wavenumbers are with the slab held still, so by the reduced mass the stretch of a bond to one of its atoms is too low, by up to about half where that atom is much the lighter. The layer is held still too, so the stretch of a heavy atom's bond to one of its light atoms can be several times too low. The layer's copies are spectators, and whatever the equation names is added to them. Every structure has that same count, which stay whole on the slab but are arranged anew, and its energy is taken against the layer alone, as its own search arranged it, which needn't be the lowest way. What is added can squeeze the spectators into the rest of a small cell, which can cost more than on a wide face at this coverage. Only a metal atom that is added, bare or in a complex, may bond to spectators, and not if one of its ligands is their like. Any other bond to one counts as another species, and so as another step. Whether such a layer would form, or last at a process's temperature, isn't tested here.", "the_layer_alone_in_rev-vdW-DF2": {"copies_by_their_bonds": {"C to 1 Mo; C to 2 Mo (×4)": 4}}, "known_errors": ["Against 9 binding energies of H, O and small molecules on Ru, Rh and Ir, derived from measurements, the mean absolute error was 0.33 eV (29% of the mean size) in rev-vdW-DF2, 0.49 (43%) in r²SCAN+rVV10, 0.33 (29%) in optB88-vdW and 0.29 (25%) in RPBE. In rev-vdW-DF2, all of them were too strong. RPBE's error is mostly that of NH₃ and two alkanes, which it binds too weakly or not at all. In rev-vdW-DF2, 7 differences between them of over 0.2 eV (0.61 on average) were 25% off, and 100% had the right sign. So rev-vdW-DF2 missed our pass mark (0.2 eV and 25%, with differences under 50% off and 85% right in sign). Trends between faces are barely tested. No measured case had a halogen, a precursor or a large ligand, or was on Mo or a compound.", "That check is of clean faces. Among spectators only two values were checked, water's binding among O on Ru and CO's barrier to burning among O on Rh (with 0.44 of a layer, against the measured 0.5), and the mean absolute error was 0.18 eV (20% of the mean size) in rev-vdW-DF2, 0.33 (37%) in r²SCAN+rVV10, 0.18 (21%) in optB88-vdW and 0.27 (30%) in RPBE. These are too few for a pass.", "A lower arrangement may exist. A fragment that is no step's reactant has seldom had such a start.", "Of 161 random states and tops on covered faces, a search twice as long from another seed found one lower by over 0.1 eV for 29 (18%), by 1.12 eV at most, and only a higher one for 25. It found one for 1 of the 2 that had none.", "In 14 random cases with no spin in the narrower cells, VASP's r²SCAN+rVV10 gave the saddles' heights over their two ends within 0.008 eV of this program's on average (1.0% of their mean size), and 0.04 eV at worst."], "search": "The learned potential PET-MAD relaxed 73 starts, and then 32 changes to the lowest. Some were set aside, as a spectator broke up (11 starts); it bonded to a spectator (5 starts); it broke up (4 starts). Another learned potential relaxed the lowest again. DFT relaxed 4 of the proposed structures.", "reaction": "2 CH4(g) + H2O(g) → CH2CH2OH* + 2.5 H2(g)", "its_energy_eV": {"covered": {"rev-vdW-DF2": 1.22, "r²SCAN+rVV10": 1.28, "optB88-vdW": 1.21, "RPBE": 2.87, "range": "1.66 eV, 101% of their mean size (0.07 eV without RPBE)", "signs": "agree"}, "clean": {"rev-vdW-DF2": 0.9, "r²SCAN+rVV10": 0.91, "optB88-vdW": 0.89, "RPBE": 2.19}}, "rise_from_the_clean_face_eV": {"rev-vdW-DF2": 0.33, "r²SCAN+rVV10": 0.37, "optB88-vdW": 0.32, "RPBE": 0.68, "range": "0.36 eV, 85% of their mean size (0.05 eV without RPBE)", "signs": "agree"}, "in_rev-vdW-DF2": {"bonded": "C to 2 Mo; H to 1 Mo; O to 1 Mo", "bonded_on_the_clean_face": "C to 2 Mo; H to 1 Mo; O to 2 Mo", "bonds_to_the_slab_Å": {"C1–Mo(s)": [2.37, 2.37], "H2–Mo(s)": [2.12], "O7–Mo(s)": [2.32]}, "own_bonds_Å": {"C1–H2": 1.14, "C1–H3": 1.1, "C1–C4": 1.51, "C4–H5": 1.11, "C4–H6": 1.1, "C4–O7": 1.46, "O7–H8": 0.99}, "bader_charge_e": -0.56, "bader_charges_e": {"C1": -0.4, "H2": -0.05, "H3": 0.02, "C4": 0.44, "H5": -0.0, "H6": 0.01, "O7": -1.09, "H8": 0.51}, "work_function_eV": {"the_layer_alone": 3.47, "with_it": 3.45}, "wavenumbers_cm-1": "104 156 191 233 252 324 372 504 556 854 914 1016 1055 1116 1209 1298 1318 1345 1432 2536 2888 2998 3019 3260", "to_the_nearest_spectators_Å": ["H3–H(l) 1.93", "H6–H(l) 2.07", "O7–H(l) 2.23"], "structure_Å": "C1 0.00 0.00 1.92; H2 -0.81 0.79 2.03; H3 -0.49 -0.87 2.39; C4 1.15 0.38 2.82; H5 0.82 0.82 3.77; H6 1.77 -0.50 3.05; O7 2.06 1.34 2.20; H8 1.54 2.18 2.08; Mo(s) 0.41 -1.27 -0.04; Mo(s) -0.60 1.20 -0.04; Mo(s) 2.22 1.25 -0.11; H(l) -0.87 -2.76 2.49; H(l) 3.75 -0.55 2.45; H(l) 3.56 2.92 2.69"}, "notes": ["Some of the clean face's values are from a cell of another width."], "run_times": ["a search for a fragment's layers with the learned potential PET-MAD (190 atoms): 2,971 s on 16 vCPUs (AMD EPYC).", "anneals by molecular dynamics, and relaxations with a learned potential, and not DFT (140 atoms): 164 s on one shared H100.", "relaxations with a learned potential, and not DFT, 2 runs (140 to 148 atoms): 1 to 2 s each on one shared H100.", "rev-vdW-DF2 relaxation of a slab in our DFT code, 8 runs (140 to 148 atoms): 162 to 688 s each on 16 vCPUs (AMD EPYC, Intel Xeon).", "rev-vdW-DF2 single point on a slab in our DFT code, with a search for lower electronic states, 5 runs (140 to 148 atoms): 57 to 1,039 s each on 16 vCPUs (AMD EPYC, Intel Xeon).", "a search for a fragment's poses with the learned potential PET-MAD (108 atoms): 536 s on 16 vCPUs (AMD EPYC).", "a search for a fragment's poses among spectators with the learned potential PET-MAD (148 atoms): 555 s on 16 vCPUs (Intel Xeon).", "r²SCAN+rVV10 single point on a slab in our DFT code, with a search for lower electronic states, 2 runs (140 to 148 atoms): 422 to 674 s each on 16 vCPUs (Intel Xeon).", "optB88-vdW single point on a slab in our DFT code, with a search for lower electronic states, 2 runs (140 to 148 atoms): 139 to 154 s each on 16 vCPUs (AMD EPYC).", "RPBE single point on a slab in our DFT code, with a search for lower electronic states, 2 runs (140 to 148 atoms): 93 to 192 s each on 16 vCPUs (AMD EPYC, Intel Xeon).", "rev-vdW-DF2 force constants of an adsorbate by finite differences in our DFT code, 2 runs (148 atoms): 1,112 to 1,738 s each on 16 vCPUs (AMD EPYC, Intel Xeon)."]}